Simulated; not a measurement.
{"formula": "FeCo4Al5", "space_group": "P4/mmm", "property": "phonon spectrum", "method": {"name": "harmonic phonons by finite displacements in r²SCAN", "program": "The DFT code for the forces and phonopy 4.13 for the interpolation, with our own scripts for the force constants and sums", "known_error": "In our tests on crystals that r²SCAN makes magnetic metals, the highest optical frequency at Γ, without any longitudinal shift, was typically 4% from the measured one and at worst 19% (12 crystals), but it gave a stable ferromagnet (hcp Co) a large imaginary mode in two programs."}, "notes": ["The force constants are from frozen waves at 12 distinct wavevectors, on a superlattice that is at least 11 Å across.", "The electrons are smeared by 0.15 eV, which weakens any anomaly that comes from the Fermi surface.", "The sums over the modes are given whether or not the crystal survives to each temperature, and leave out anharmonicity, thermal expansion, the electrons' part and the spins' part.", "The k-points can move a metal's low modes far: in our tests a denser mesh raised one by half in one metal, and made a large imaginary one real in another.", "An instability that the Fermi surface causes between the calculated wavevectors could be missed, as could a weak one to a uniform strain.", "The Debye temperature is that of a Debye spectrum with the same mean frequency, and can lie far from the usual one, which rests on the sound waves.", "The dispersion's lines are in the reciprocal axes of the conventional cell, and run from Γ up to the wave that doubles the primitive cell. A point with * is interpolated, which is least sure for the lowest branches, and can make a real mode imaginary.", "The remaining notes are on the crystal's structure and ground state.", "r²SCAN puts the magnetic metals Cr, Fe and Co too low in energy beside many of their compounds, so one that has been made can seem unstable, most of all where that element is among its competing phases.", "r²SCAN can give a metal moments that are too large, or that the real one lacks, and can choose the wrong order."], "structure": {"cell": {"a": 2.799, "c": 14.821}, "sites": [["Fe", "1a", 0, 0, 0], ["Co", "2g", 0, 0, 0.2074], ["Co", "2g", 0, 0, 0.4026], ["Al", "1d", 0.5, 0.5, 0.5], ["Al", "2h", 0.5, 0.5, 0.1091], ["Al", "2h", 0.5, 0.5, 0.3045]], "relaxed_in": "r²SCAN", "starting_structure": "a calculated one from the Open Quantum Materials Database"}, "values": {"has_imaginary_modes": false, "highest_frequency_cm-1": 432, "optical_frequencies_at_gamma_cm-1": [100, 100, 111, 111, 130, 144, 183, 183, 192, 192, 238, 241, 283, 283, 300, 300, 321, 321, 332, 332, 343, 343, 351, 365, 391, 395, 409], "frequencies_at_zone_boundary_cm-1": {"Z": [49, 49, 58, 58, 64, 76, 149, 149, 154, 154, 194, 200, 204, 204, 256, 280, 280, 304, 304, 318, 318, 334, 334, 342, 342, 356, 368, 378, 404, 406], "R": [166, 186, 194, 197, 199, 207, 214, 220, 221, 227, 228, 234, 241, 242, 246, 274, 276, 296, 298, 301, 312, 319, 363, 369, 389, 389, 398, 410, 418, 432], "X": [166, 186, 186, 200, 203, 216, 216, 220, 221, 221, 226, 227, 235, 241, 261, 274, 276, 296, 298, 298, 301, 341, 344, 379, 386, 388, 398, 410, 418, 431], "M": [195, 195, 222, 222, 230, 230, 234, 236, 241, 249, 249, 250, 254, 260, 260, 298, 311, 322, 341, 351, 369, 369, 380, 380, 394, 394, 400, 400, 405, 405], "A": [195, 195, 220, 220, 232, 235, 235, 238, 244, 244, 249, 249, 251, 262, 262, 300, 306, 327, 338, 352, 369, 369, 380, 380, 393, 393, 400, 400, 405, 405]}, "dispersion_cm-1": {"(ζ, 0, 0)": {"ζ = 0": [0, 0, 0, 100, 100, 111, 111, 130, 144, 183, 183, 192, 192, 238, 241, 283, 283, 300, 300, 321, 321, 332, 332, 343, 343, 351, 365, 391, 395, 409], "ζ = 1/4": [124, 135, 135, 138, 161, 165, 172, 179, 192, 204, 215, 221, 230, 233, 236, 281, 291, 310, 319, 327, 330, 341, 344, 356, 359, 366, 376, 379, 382, 397], "ζ = 1/2": [166, 186, 186, 200, 203, 216, 216, 220, 221, 221, 226, 227, 235, 241, 261, 274, 276, 296, 298, 298, 301, 341, 344, 379, 386, 388, 398, 410, 418, 431]}, "(ζ, ζ, 0)": {"ζ = 0": [0, 0, 0, 100, 100, 111, 111, 130, 144, 183, 183, 192, 192, 238, 241, 283, 283, 300, 300, 321, 321, 332, 332, 343, 343, 351, 365, 391, 395, 409], "ζ = 1/4": [159, 162, 179, 180, 181, 185, 193, 197, 216, 218, 226, 236, 242, 251, 256, 317, 328, 331, 339, 341, 341, 348, 357, 360, 362, 366, 366, 367, 372, 374], "ζ = 1/2": [195, 195, 222, 222, 230, 230, 234, 236, 241, 249, 249, 250, 254, 260, 260, 298, 311, 322, 341, 351, 369, 369, 380, 380, 394, 394, 400, 400, 405, 405]}, "(0, 0, ζ)": {"ζ = 0": [0, 0, 0, 100, 100, 111, 111, 130, 144, 183, 183, 192, 192, 238, 241, 283, 283, 300, 300, 321, 321, 332, 332, 343, 343, 351, 365, 391, 395, 409], "ζ = 1/4*": [27, 27, 35, 80, 80, 104, 130, 130, 169, 171, 171, 200, 200, 221, 252, 282, 282, 302, 302, 319, 319, 333, 333, 343, 343, 353, 366, 384, 400, 408], "ζ = 1/2": [49, 49, 58, 58, 64, 76, 149, 149, 154, 154, 194, 200, 204, 204, 256, 280, 280, 304, 304, 318, 318, 334, 334, 342, 342, 356, 368, 378, 404, 406]}}, "density_of_states": {"bin_width_cm-1": 25, "percent_of_modes": [0, 0, 0, 1, 1, 2, 5, 10, 13, 15, 2, 4, 9, 11, 12, 11, 3, 0]}, "mean_frequency_cm-1": 277, "mean_frequency_by_element_cm-1": {"Fe": 210, "Co": 231, "Al": 328}, "debye_temperature_of_the_mean_frequency_K": 532, "widest_gap_cm-1": 12, "branch_groups": [{"branches": 15, "range_cm-1": [0, 262], "kinetic_energy_percent": {"Co": 68, "Fe": 18, "Al": 14}}, {"branches": 15, "range_cm-1": [274, 432], "kinetic_energy_percent": {"Al": 86, "Co": 12}}], "zero_point_energy_meV_per_atom": 51.6, "vibrational_free_energy_meV_per_atom": {"50 K": 52, "100 K": 51, "200 K": 42, "298 K": 25, "600 K": -68, "1000 K": -249}, "vibrational_entropy_J_per_K_mol_atoms": {"50 K": 0.5, "100 K": 3.6, "200 K": 13.0, "298 K": 20.9, "600 K": 36.9, "1000 K": 49.3}, "isochoric_heat_capacity_J_per_K_mol_atoms": {"50 K": 1.7, "100 K": 8.6, "200 K": 17.9, "298 K": 21.3, "600 K": 24.0, "1000 K": 24.6}, "isochoric_specific_heat_at_298_K_J_per_g_K": 0.5, "mean_on_site_force_constant_N_per_m": {"Fe": 156, "Co": 200, "Al": 178}, "rms_displacement_along_one_axis_at_298_K_Å": {"Fe": 0.064, "Co": 0.058, "Al": 0.063}, "rms_displacement_along_one_axis_at_0_K_Å": {"Fe": 0.04, "Co": 0.037, "Al": 0.045}, "rms_displacement_by_axis_at_298_K_Å": {"Fe": {"c": 0.059, "perpendicular to c": 0.066}, "Co": {"c": 0.06, "perpendicular to c": 0.057}, "Al": {"c": 0.065, "perpendicular to c": 0.061}}}, "ground_state": {"method": "r²SCAN", "program": "dft", "energy_above_hull_meV_per_atom": 7, "magnetic_order": "antiferromagnetic"}, "notes_on_the_results": {"notes": ["The zone's boundary is listed only where a wave doubles the cell. The softest mode there has 69% of its kinetic energy on Co and 31% on Al, and moves the atoms mostly perpendicular to c.", "The forces are those of its calculated antiferromagnetic order at 0 K."]}, "run_times": {"this_property": ["r²SCAN single point, 64 runs (spin-polarised): from 25 s (20 atoms, 512 k-points) to 11 min (80 atoms, 128 k-points) on 16 vCPUs, summing to 4.7 h.", "phonopy, phonon spectrum and thermal properties from given force constants (10 atoms): 2 s on 4 vCPUs (Intel Xeon).", "phonopy, phonon density of states from given force constants (10 atoms): 2 s on 4 vCPUs (Intel Xeon).", "phonopy, phonon dispersion from given force constants (10 atoms): 2 s on 4 vCPUs (Intel Xeon).", "Together these used 75 vCPU-hours."]}}